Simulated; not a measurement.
{"formula": "LiAlO2", "space_group": "P4_12_12", "property": "relaxed structure and ground state", "method": {"name": "vdW-DF-cx", "program": "VASP 6.6.1", "in_general": "The crystal is relaxed with density functional theory in VASP, a plane-wave PAW code, using vdW-DF-cx, a nonlocal van der Waals functional, with spin. DFT starts from a learned potential's guess (PET-MAD or PET-OMat) where that lies near the starting structure, and from the starting structure too where the guess goes far. A few collinear magnetic orders are tried wherever a moment survives, and the relaxation keeps the starting symmetry unless such an order lowers it. All this is at 0 K, for perfectly ordered crystals, without zero-point energy, spin–orbit coupling or a Hubbard U. VASP gives the energies, forces and stresses, and our own optimiser moves the atoms and the cell, with the stress corrected for the finite cutoff."}, "structure": {"cell": {"a": 5.189, "c": 6.306}, "sites": [["Li", "4a", 0.187, 0.187, 0], ["Al", "4a", 0.8239, 0.8239, 0], ["O", "8b", 0.1646, 0.7919, 0.9786]], "relaxed_in": "vdW-DF-cx", "starting_structure": "a measured one from the Crystallography Open Database", "before_relaxation": {"space_group": "P4_12_12", "cell": {"a": 5.159, "c": 6.27}, "sites": [["Li", "4a", 0.1864, 0.1864, 0], ["Al", "4a", 0.8261, 0.8261, 0], ["O", "8b", 0.1631, 0.7903, 0.9774]]}}, "values": {"volume_Å3_per_atom": 10.61, "density_g_per_cm3": 2.58, "formation_energy_eV_per_atom": -2.804, "band_gap_eV": 4.71, "least_direct_gap_eV": 4.71, "magnetic_order": "none"}, "measured": ["Measured at 345 K: a = 5.159 Å and c = 6.270 Å (Wiedemann et al., Chemistry of Materials, 2016; COD 4002659). The relaxed volume is 1.8% larger. In the measured cell, the relaxed fractional coordinates put every atom within 0.02 Å of its measured place."], "notes_on_the_results": {"notes": ["Relaxed LiAlO₂: space group P4_12_12, 16 atoms in the primitive cell, 10.61 Å³ per atom, 2.58 g/cm³", "Neighbours: Li has 4 O (2 at 1.95 and 2 at 2.06 Å) [LiO₄, with angles of 84, 111 and 123°]. Al has 4 O (2 at 1.77 and 2 at 1.78 Å) [AlO₄ tetrahedron, angles 101 to 112°]. O has 2 Al at 1.77 and 1.78 Å and 2 Li at 1.95 and 2.06 Å. The shortest Li–Al distance is 2.66 Å, Li–Li 3.11 Å and Al–Al 3.13 Å.", "Formation energy: −2.804 eV per atom, from bcc Li (space group Im-3m), fcc Al (space group Fm-3m) and O₂ molecules.", "Magnetism: no moments survive from a start with parallel spins.", "Band gap (vdW-DF-cx): 4.71 eV, direct, at Γ."]}, "run_times": {"this_calculation": ["VASP, vdW-DF-cx single point, 2 runs (16 atoms): 26 s (36 k-points, spin-polarised, light settings) and 45 s (108 k-points) on 32 vCPUs (Intel Xeon).", "The learned potential PET-OMat, finite-difference Hessian to precondition DFT's relaxation (16 atoms): 9 s on 4 vCPUs (Intel Xeon).", "VASP, vdW-DF-cx relaxation (16 atoms, 36 k-points, 3 steps): 50 s on 32 vCPUs (AMD EPYC).", "VASP, vdW-DF-cx single point with band energies (16 atoms, 54 k-points, bands at 45 k-points): 40 s on 32 vCPUs (AMD EPYC).", "Together these used 86 vCPU-minutes."]}}